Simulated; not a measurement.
{"formula": "MnFeAl12", "space_group": "Amm2", "property": "surface energy and work function", "of": {"face": "(1 0 0)", "terminations": ["2 Al, with Al at 0.88 Å and MnAl2 at 2.19 Å beneath it as cut", "Al, with FeAl2 at 1.32 Å beneath it as cut"]}, "method": {"name": "r²SCAN on a slab", "program": "dft", "known_error": "In our r²SCAN tests on four faces of Fe and Ni, work functions were 0.25 to 1.0 eV too low, and Fe's mean surface energy matched measurement; other magnets' are untested."}, "notes": ["The slab was started in the crystal's magnetic order, and no other was tried at the face.", "The surface stress is rough: in our test on one face of a metal, it went from 0.8 to 1.9 N/m with the mesh and the thickness.", "The moments are sizes, for each element's outermost atoms, however deep those lie. Each is within a sphere whose radius is about 0.4 of its atom's shortest bond, so a change in that bond at the face changes the value by that alone.", "The cut breaks 37.7 Al–Al (2.54 to 2.85 Å) and 8.4 Fe–Al (2.54 Å) bonds per nm², for the two new faces together.", "The slab's two sides differ, so its energy and stress are their means, and any pair of numbers is in the order of the terminations.", "The slab is bare and stoichiometric. A learned potential (PET-OMat) chose its cut and starting positions, from which r²SCAN relaxed it, with its middle held. A reconstruction may have been missed, and no other thickness was tried.", "The remaining notes are on the crystal's structure and ground state.", "r²SCAN puts the magnetic metals Cr, Fe and Co too low in energy beside many of their compounds, so one that has been made can seem unstable, most of all where that element is among its competing phases.", "r²SCAN can give a metal moments that are too large, or that the real one lacks, and can choose the wrong order."], "structure": {"cell": {"a": 8.72, "b": 7.449, "c": 6.405}, "sites": [["Mn", "2a", 0, 0, 0], ["Fe", "2b", 0.5, 0, 0.0773], ["Al", "4c", 0.1507, 0, 0.6819], ["Al", "4c", 0.3488, 0, 0.3909], ["Al", "4d", 0, 0.1827, 0.3279], ["Al", "4e", 0.5, 0.1828, 0.7484], ["Al", "8f", 0.2513, 0.1752, 0.0359]], "relaxed_in": "r²SCAN", "starting_structure": "a calculated one from the Materials Project", "slab": {"atoms": 56, "thickness_A": 17.4, "surface_cell": {"a": 6.4, "b": 7.45, "gamma": 90.0}}}, "values": {"mean_surface_energy_J_per_m2": 1.46, "work_function_eV": [4.39, 4.48], "mean_tensile_surface_stress_averaged_over_directions_N_per_m": 1.7, "outer_atoms_move_out_from_slab_middle_A": [{"Al": -0.03}, {"Al": -0.01}], "moment_within_spheres_of_topmost_atoms_μB": [{"Mn": 1.67, "Fe": 0.47}, {"Mn": 0.91, "Fe": 1.44}], "their_moment_within_spheres_in_the_crystal_μB": [{"Mn": 1.01, "Fe": 0.54}, {"Mn": 1.01, "Fe": 0.54}]}, "ground_state": {"method": "r²SCAN", "program": "dft", "energy_above_hull_meV_per_atom": 8, "magnetic_order": "antiferromagnetic"}, "notes_on_the_results": {"notes": ["Another cut of this face gives 1.42 J/m², as the mean of its two sides."]}, "run_times": {"this_property": ["The learned potential PET-OMat, first guess at the structure, which DFT may not use (28 atoms): 7 s on 4 vCPUs (AMD EPYC).", "The learned potential PET-OMat, screening and relaxations of candidate slabs, 4 runs: from 46 s (at most 96 atoms, 1 face) to 3.1 min (at most 200 atoms, 4 faces) on 16 vCPUs (AMD EPYC), summing to 7.5 min.", "r²SCAN relaxation in a fixed cell, 5 runs (spin-polarised, cell with vacuum, 5 steps): from 84 s (56 atoms, 30 k-points) to 3.0 min (84 atoms, 20 k-points) on 16 vCPUs (AMD EPYC), summing to 11 min.", "r²SCAN single point, 8 runs (spin-polarised): from 60 s (28 atoms, 576 k-points) to 8.0 min (84 atoms, 42 k-points, cell with vacuum) on 16 vCPUs (AMD EPYC), summing to 22 min.", "Together these used 11 vCPU-hours.", "These runs were for 5 cuts of its faces together."]}}